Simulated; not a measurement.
{"formula": "Na2Ni3(PO4)2(OH)2", "space_group": "C2/m", "property": "altermagnetism and spin splitting", "method": {"name": "r²SCAN+U (U = 2.4 eV on Ni)", "program": "dft", "known_error": "Its classing of a given order agreed with a second analysis for all 137 antiferromagnets in our tests, so it is as sure as the calculated order and structure."}, "notes": ["The remaining notes are on the crystal's structure and ground state.", "In our tests on oxides of divalent Mn or Ni, the gap in r²SCAN with a U was mostly too narrow, by up to 1.8 eV.", "r²SCAN+U can choose the wrong magnetic order, or give one to a crystal that really has none."], "structure": {"cell": {"a": 14.238, "b": 5.679, "c": 4.941, "beta": 104.07}, "sites": [["Na", "4i", 0.2325, 0, 0.2863], ["Ni", "2a", 0, 0, 0], ["Ni", "4h", 0, 0.2677, 0.5], ["H", "4i", 0.1426, 0, 0.7534], ["P", "4i", 0.3742, 0, 0.9032], ["O", "4i", 0.0722, 0, 0.7113], ["O", "4i", 0.2639, 0, 0.8059], ["O", "4i", 0.4046, 0, 0.2277], ["O", "8j", 0.0881, 0.2749, 0.2173]], "relaxed_in": "r²SCAN+U (U = 2.4 eV on Ni)", "starting_structure": "a calculated one from the Materials Project"}, "values": {"is_altermagnet": false, "largest_spin_moment_within_a_sphere_μB": 1.69}, "ground_state": {"method": "r²SCAN+U", "program": "dft", "energy_above_hull_meV_per_atom": 0, "magnetic_order": "antiferromagnetic"}, "notes_on_the_results": {"notes": ["In the calculated order, spins are opposed in all of the Ni2–Ni2 pairs at 2.64 Å and in none of the Ni1–Ni2 pairs at 2.90 Å. An element's sites are numbered as they come in the structure. The real crystal's pattern can be another.", "It isn't an altermagnet, since a translation takes one spin's atoms to the other's, which makes the two spins' bands the same at every k-point. None of the orders that were searched is one."]}}